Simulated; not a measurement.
{"formula": "La(CO3)F", "space_group": "P-62m", "property": "Pockels effect", "method": {"name": "r²SCAN perturbation theory for χ⁽²⁾, the Raman tensors, the Born charges and the vibrations at Γ, in a clamped cell at 0 K and at low optical frequency", "program": "The DFT code, with our own scripts for combining those by Veithen, Gonze and Ghosez's formula", "known_error": "In our tests on ten bulk crystals with gaps over 1.5 eV in r²SCAN, a main entry was typically 16% from the measured one and 0.6 to 1.3 times it, but three or four times off against films of AlN and GaN, and other entries were rougher."}, "notes": ["r is in Voigt's notation, with x along a and z along c. Symmetry gives the entries that aren't listed, and all change sign in the inverted crystal.", "Each largest value is over all polarisations of the light and directions of the field. The field's sense, which isn't given, is the one that makes r positive, and its parts' signs follow that.", "A field E changes the refractive index n by −n³rE/2.", "The remaining notes are on the crystal's structure and ground state.", "The gap in r²SCAN is typically 20 to 30% too narrow, by our tests."], "structure": {"cell": {"a": 7.254, "c": 4.922}, "sites": [["La", "3f", 0.3271, 0, 0], ["C", "3g", 0.6015, 0, 0.5], ["O", "3g", 0.4231, 0, 0.5], ["O", "6i", 0.6853, 0, 0.2715], ["F", "1a", 0, 0, 0], ["F", "2c", "1/3", "2/3", 0]], "relaxed_in": "r²SCAN", "starting_structure": "a calculated one from the Materials Project"}, "values": {"largest_r_pm_per_V": 2.6, "largest_n3r_pm_per_V": 13.3, "largest_n3r_over_the_permittivity_along_the_field_pm_per_V": 1.05, "of_the_largest_r": {"light_polarised": "along a", "field": "along a", "electrons_part_pm_per_V": 0.41, "ions_part_pm_per_V": 2.2, "clamped_permittivity_along_the_field": 12.6, "vibrations_that_give_most": [{"frequency_cm-1": 145, "part_pm_per_V": 2.39, "kinetic_energy": "56% on O, 29% on La and 13% on C"}, {"frequency_cm-1": 348, "part_pm_per_V": -0.63, "kinetic_energy": "86% on F"}, {"frequency_cm-1": 162, "part_pm_per_V": 0.45, "kinetic_energy": "47% on La and 36% on O"}]}, "r_pm_per_V": {"r11": -2.6}, "electrons_parts_pm_per_V": {"r11": -0.41}, "ions_parts_pm_per_V": {"r11": -2.2}, "refractive_indices_for_light_polarised": {"across c": 1.72, "along c": 1.843}}, "ground_state": {"method": "r²SCAN", "program": "dft", "energy_above_hull_meV_per_atom": 0, "magnetic_order": "none"}, "notes_on_the_results": {"notes": ["The electrons' response keeps r²SCAN's own gap, which is about 4.9 eV on its k-mesh, though a mesh can miss the band edges. The cell is clamped, as above its acoustic resonances, so the part that a piezoelectric strain adds is left out.", "The product n³r is largest for about the same light and field as r.", "The ratio of n³r to the clamped permittivity along the field is largest for about the same light and field as r."]}, "run_times": {"this_property": ["r²SCAN DFPT Raman tensors and χ⁽²⁾ with their ground state (18 atoms, 36 k-points, further k-points of its own for the field's response): 49 s on 16 vCPUs (AMD EPYC).", "r²SCAN DFPT Γ-point phonons, permittivity and Born charges with their ground state (18 atoms, 80 k-points, further k-points of its own for the field's response): 50 s on 16 vCPUs (AMD EPYC).", "Together these used 26 vCPU-minutes."]}}